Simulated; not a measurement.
{"formula": "Ti2Ir5Ge", "space_group": "Pbam", "property": "optical response and colour of a metal", "method": {"name": "r²SCAN", "program": "dft", "known_error": "In our tests on 21 metals, its reflectance near 633 nm missed the measured one by 4 percentage points in the median, but by 19 to 28 in copper, TiN and AuAl₂, and in an earlier test by 38 in VN."}, "notes": ["The spectrum is that of independent particles, without local fields or spin–orbit coupling. The free electrons' damping isn't calculated, but taken as 0.1 eV. The transitions between bands are smeared by 0.1 eV, and their lifetimes, which would smooth peaks and dips, are left out.", "A reflectance is a flat surface's at normal incidence, and the colour is that of its mirror reflection in daylight. They and ε are means over polarisations. The film is free-standing and has that mean ε, and the sunlight is AM1.5G. The sphere is far smaller than the wavelength, and a value for a range is a mean over photon energy.", "The lowest plasmon is taken as the first energy at which ε₁ rises through zero with an ε₂ under 2, or under 5 if that zero is sharp."], "structure": {"cell": {"a": 5.427, "b": 10.73, "c": 3.932}, "sites": [["Ti", "4g", 0.1888, 0.1393, 0], ["Ir", "2b", 0, 0, 0.5], ["Ir", "4g", 0.1988, 0.3872, 0], ["Ir", "4h", 0.0527, 0.7496, 0.5], ["Ge", "2d", 0, 0.5, 0.5]], "relaxed_in": "r²SCAN", "starting_structure": "a calculated one from the Alexandria database"}, "values": {"unscreened_plasma_energy_of_free_electrons_eV": 2.46, "least_unscreened_plasma_energy_over_polarisations_eV": 2.09, "polarisation_of_plasmon_and_onset": "along a", "lowest_plasmon_eV": null, "interband_onset_eV": null, "reflectance_percent": {"450 nm": 61, "550 nm": 57, "633 nm": 57, "650 nm": 56}, "permittivity_at_633_nm": {"ε1": 27, "ε2": 32}, "interband_ε2": {"0.5 eV": 26, "0.75 eV": 30, "1 eV": 27, "1.25 eV": 24, "1.5 eV": 30, "2 eV": 34, "3 eV": 38, "5 eV": 12}, "colour_CIELAB": {"L*": 81, "a*": 0, "b*": -3, "C*": 3}, "sunlight_absorbed_by_an_opaque_piece_percent": 43, "daylight_through_a_10_nm_film_percent": 11, "width_of_hyperbolic_range_eV": 0.0, "absorption_of_a_small_sphere_in_water_um2_per_um3": {"400 to 700 nm": 5.5, "700 to 1350 nm": 2.4}, "mean_interband_ε2_from_800_to_2500_nm": 27}, "ground_state": {"method": "r²SCAN", "program": "dft", "energy_above_hull_meV_per_atom": 0, "magnetic_order": "none"}, "notes_on_the_results": {"notes": ["The free electrons' plasma energy is 2.46 eV (3.0 along a, 2.1 along b and 2.2 along c). The plasmon is given for light polarised along a, where the crystal conducts best. That polarisation's ε₁ first rises through zero at 0.47 eV, but with an ε₂ of 36 that is too damped to count as a plasmon. That polarisation has no plasmon up to 24 eV.", "Up to 8 eV, the mean ε₂ of the transitions between bands has local peaks of 32 at 0.8 eV and 38 at 2.7 eV. For light polarised along a, the ε₂ of the transitions between bands is already over 1 at 0.3 eV, the lowest energy that is looked at, so no onset is given.", "The absorption of a small sphere of it in water has no strong, clear peak between 0.5 and 5 eV, but rises to 43 μm² per μm³ by 5 eV. The sphere's plasmon needs ε₁ near −3.5 and a small ε₂.", "From 0.3 eV, the lowest energy that is looked at, to 0.47 eV, ε₁ is negative for one polarisation and positive for another, and that is the widest of several such stretches. But to count as hyperbolic it has to be larger in size than ε₂ in both, and no such range is 0.05 eV wide. Within that stretch it comes nearest at 0.35 eV, where ε is −30 + 55i along a, 21 + 40i along b and 17 + 34i along c."]}, "run_times": {"this_property": ["r²SCAN single point with independent-particle optics (16 atoms, 252 k-points, 126-point k-mesh for the optics, 265 bands, k·p interpolation between the k-points): 4.3 min on 4 vCPUs (AMD EPYC)."]}}